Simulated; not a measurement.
{"material": "TiS on GaN(000-1)", "family": "contacts to nitride semiconductors", "design": {"semiconductor": "GaN", "face": "(000-1)", "contact": "TiS"}, "name": "TiS on GaN(000-1)", "semiconductor": "GaN", "semiconductor_face": "(000-1)", "contact": "TiS", "contact_structure": "relaxed from COD 9008918", "contact_space_group": "P6_3/mmc", "spin": "none, so any magnetic order is left out", "terminating_element": null, "segregated_element": null, "method": "Periodic cells of alternating semiconductor and contact, each with two interfaces and its own orientation of the contact, which takes the strain. The learned potential PET-MAD chose each cell's endings and arrangement. Our DFT code then relaxed all but the semiconductor's middle in r²SCAN (PAW, 480 eV). A barrier joins r²SCAN's Fermi level to the bulk's HSE06 band edges through the electrostatic potential in that middle, with spin–orbit coupling in the valence edge. It is the named face's, and the interface energy is the mean of that face's and the opposite one's. The interface energy is against the bulk semiconductor and the strained contact, whose strain energy is the learned potential's, at the chemical potentials given, which are in the middle of any range that is left free, and against the pure element for any added atoms. That with no reservoir has each cell at the potentials that favour it least, of those that the two crystals allow. A relaxation has settled once its forces are under 0.12 eV/Å and the next step promises under 0.03 eV, or once they are under 0.35 eV/Å and two steps have gained under 0.03 eV.", "check_against_measurements": {"summary": "This method failed its comparison with measurements on such contacts. Against published electron barriers of 13 contacts on GaN and AlN, it was 1.16 eV off (root mean square), though studies of n-type and p-type layers differ by more than that among themselves. Within one study, the difference between two contacts was 1.00 eV off, which is worse than the 0.42 eV of predicting none. AlGaN₂, BN, most compounds and interface energies are unchecked. That comparison came before the search was made to favour stoichiometric faces, and a rerun of most of its cases was still worse than predicting none. The calculated gaps of GaN and AlN are 3.15 and 5.61 eV, against a measured 3.43 (Liu et al., MRS Proceedings) and 6.02 (Physical Review B 82, 075208, 2010). So these values are this method's, and aren't known to be a real contact's.", "properties": {}}, "notes": ["on this polar face the barrier is rough, as the potential's slope in the semiconductor's middle is followed in a straight line to the face", "every interface is clean and at 0 K; the search lets the outer 3 to 4 Å of each crystal mix, which for a reactive metal can take up most or all of the contact, as that may be only 11 Å thick", "the search is short and can miss the lowest arrangement, and the barriers have no image lowering or band bending", "the k-mesh is shifted to leave out the zone's centre, so states at a band's very edge aren't sampled; a negative barrier means that the Fermi level lies in the band, and its size is rough", "VASP supplied the band edges' small steps from the k-mesh to the true extrema, and the spin–orbit shift", "in choosing the cells, any more or less N than a stoichiometric face has was priced at whichever end of the semiconductor's range of chemical potentials favours it least", "the search could add or remove outer atoms, so the element that meets the contact needn't be the one that usually ends this face"], "caution": "Some of these results are doubtful; see the notes after them.", "electron_barrier_eV": 0.73, "hole_barrier_eV": 2.43, "hse06_band_gap_eV": 3.15, "interface_energy_J_per_m2": -0.05, "interface_energy_with_no_reservoir_J_per_m2": 1.03, "values_are": "means over the cells", "cells_without_a_result": 0, "barrier_standard_error_eV": 0.27, "barrier_standard_error_is": "from the 0.27 eV by which such a contact's cells usually scatter", "chemical_potentials_against_the_elements_eV": {"Ga": -0.65, "N": -0.65, "Ti": -1.59, "S": -1.59}, "cells": [{"contact_face": "(0001)", "contact_strains_percent": [-2.4, -2.4], "area_angstrom2": 26.4, "formula": "Ga24N27S12Ti13", "electron_barrier_eV": 0.73, "hole_barrier_eV": 2.43, "interface_energy_J_per_m2": -0.05, "rough_electron_barrier_at_the_opposite_face_eV": 0.09, "k_mesh": [6, 6, 1], "largest_force_eV_per_angstrom": 0.021, "relaxation_settled": true, "thickest_mixed_layer_angstrom": 0.0, "contact_atoms": 25, "contact_atoms_over_3.6_angstrom_from_the_semiconductors": 15, "structure_from_the_learned_potential": {"lattice_angstrom": [[4.783, 2.761, 0.0], [-4.783, 2.761, 0.0], [-1.586, -0.908, 35.803]], "species": ["Ti", "Ti", "Ti", "S", "S", "S", "Ti", "Ti", "Ti", "N", "N", "N", "Ga", "Ga", "Ga", "N", "N", "N", "Ga", "Ga", "Ga", "N", "N", "N", "Ga", "Ga", "Ga", "N", "N", "N", "Ga", "Ga", "Ga", "N", "N", "N", "Ga", "Ga", "Ga", "N", "N", "N", "Ga", "Ga", "Ga", "N", "N", "N", "Ga", "Ga", "Ga", "N", "N", "N", "Ga", "Ga", "Ga", "N", "N", "N", "Ti", "S", "S", "S", "Ti", "Ti", "Ti", "S", "S", "S", "Ti", "Ti", "Ti", "S", "S", "S"], "cartesian_positions_angstrom": [[-1.599, 2.757, -14.215], [-0.005, 5.518, -14.216], [1.589, 2.756, -14.216], [-0.004, 1.836, -12.64], [1.59, 4.597, -12.64], [3.184, 1.836, -12.639], [1.597, 2.757, -10.87], [0.003, 5.518, -10.87], [-1.591, 2.757, -10.87], [3.189, 3.675, -10.055], [-3.188, 3.675, -10.055], [0.0, 3.675, -10.055], [0.001, 3.678, -8.072], [1.596, 0.917, -8.072], [3.19, 3.678, -8.072], [-1.594, 2.757, -7.472], [1.595, 2.757, -7.472], [4.783, 2.757, -7.472], [-1.593, 2.76, -5.496], [0.001, -0.001, -5.496], [1.595, 2.76, -5.496], [-3.188, 3.68, -4.885], [3.189, 3.68, -4.885], [0.0, 3.68, -4.885], [-3.188, 3.682, -2.917], [3.188, 3.682, -2.917], [0.0, 3.682, -2.917], [-1.594, 2.761, -2.277], [0.0, 0.0, -2.277], [1.594, 2.761, -2.277], [-1.594, 2.761, -0.32], [0.0, 0.0, -0.32], [1.594, 2.761, -0.32], [-3.188, 3.682, 0.32], [3.188, 3.682, 0.32], [0.0, 3.682, 0.32], [-3.188, 3.682, 2.277], [3.188, 3.682, 2.277], [0.0, 3.682, 2.277], [-1.594, 2.761, 2.917], [0.0, 0.0, 2.917], [1.594, 2.761, 2.917], [-1.592, 2.765, 4.859], [-0.001, 0.004, 4.859], [1.595, 2.763, 4.859], [-3.188, 3.68, 5.514], [3.185, 3.686, 5.514], [0.004, 3.686, 5.514], [-3.188, 3.674, 7.447], [0.011, 3.692, 7.446], [-1.605, 0.931, 7.446], [1.594, 2.742, 8.106], [-1.574, 2.777, 8.106], [-0.021, 0.015, 8.106], [1.595, 2.635, 10.032], [-0.113, 0.072, 10.032], [-1.479, 2.833, 10.032], [0.109, 3.75, 10.727], [-1.701, 0.988, 10.726], [-3.188, 3.562, 10.725], [-3.187, 1.846, 11.849], [-0.01, 0.015, 13.542], [-1.579, 2.777, 13.543], [1.596, 2.753, 13.544], [3.191, 1.85, 15.042], [0.001, 1.849, 15.043], [-3.185, 1.848, 15.066], [-0.001, 3.688, 16.713], [1.596, 0.933, 16.713], [-1.588, 0.927, 16.713], [-3.185, 1.85, 18.32], [3.191, 1.849, 18.324], [0.003, 1.849, 18.324], [1.597, 2.77, 19.945], [-1.592, 2.769, 19.945], [0.003, 0.008, 19.944]]}, "structure_relaxed_in_r2scan": {"lattice_angstrom": [[4.783, 2.761, 0.0], [-4.783, 2.761, 0.0], [-1.593, -0.904, 35.812]], "species": ["Ti", "Ti", "Ti", "S", "S", "S", "Ti", "Ti", "Ti", "N", "N", "N", "Ga", "Ga", "Ga", "N", "N", "N", "Ga", "Ga", "Ga", "N", "N", "N", "Ga", "Ga", "Ga", "N", "N", "N", "Ga", "Ga", "Ga", "N", "N", "N", "Ga", "Ga", "Ga", "N", "N", "N", "Ga", "Ga", "Ga", "N", "N", "N", "Ga", "Ga", "Ga", "N", "N", "N", "Ga", "Ga", "Ga", "N", "N", "N", "Ti", "S", "S", "S", "Ti", "Ti", "Ti", "S", "S", "S", "Ti", "Ti", "Ti", "S", "S", "S"], "cartesian_positions_angstrom": [[-1.594, 2.747, -14.252], [-0.001, 5.507, -14.252], [1.595, 2.746, -14.252], [-0.0, 1.825, -12.659], [1.594, 4.586, -12.659], [3.188, 1.824, -12.659], [1.595, 2.742, -10.883], [0.001, 5.503, -10.883], [-1.594, 2.742, -10.882], [3.188, 3.672, -10.048], [-3.189, 3.673, -10.048], [0.0, 3.673, -10.048], [-0.0, 3.682, -8.099], [1.594, 0.921, -8.099], [3.188, 3.682, -8.099], [-1.594, 2.762, -7.464], [1.594, 2.762, -7.464], [4.783, 2.762, -7.464], [-1.594, 2.762, -5.506], [-0.0, 0.001, -5.506], [1.594, 2.762, -5.506], [-3.188, 3.683, -4.874], [3.188, 3.683, -4.874], [-0.0, 3.683, -4.874], [-3.188, 3.682, -2.917], [3.188, 3.682, -2.917], [0.0, 3.682, -2.917], [-1.594, 2.761, -2.277], [0.0, 0.0, -2.277], [1.594, 2.761, -2.277], [-1.594, 2.761, -0.32], [0.0, 0.0, -0.32], [1.594, 2.761, -0.32], [-3.188, 3.682, 0.32], [3.188, 3.682, 0.32], [0.0, 3.682, 0.32], [-3.188, 3.682, 2.277], [3.188, 3.682, 2.277], [0.0, 3.682, 2.277], [-1.594, 2.761, 2.917], [0.0, 0.0, 2.917], [1.594, 2.761, 2.917], [-1.592, 2.763, 4.873], [-0.001, 0.002, 4.873], [1.594, 2.76, 4.873], [-3.188, 3.678, 5.505], [3.185, 3.685, 5.505], [0.004, 3.685, 5.505], [-3.188, 3.672, 7.462], [0.01, 3.689, 7.462], [-1.604, 0.928, 7.462], [1.595, 2.742, 8.09], [-1.576, 2.773, 8.09], [-0.017, 0.012, 8.09], [1.595, 2.642, 10.048], [-0.105, 0.063, 10.048], [-1.488, 2.824, 10.048], [0.106, 3.744, 10.696], [-1.699, 0.983, 10.696], [-3.188, 3.562, 10.696], [-3.188, 1.843, 11.897], [-0.016, 0.011, 13.507], [-1.576, 2.772, 13.507], [1.595, 2.745, 13.507], [3.188, 1.842, 15.02], [0.002, 1.842, 15.02], [-3.187, 1.842, 15.016], [-0.0, 3.682, 16.689], [1.595, 0.923, 16.688], [-1.592, 0.921, 16.689], [-3.187, 1.842, 18.297], [3.191, 1.842, 18.299], [0.0, 1.842, 18.299], [1.595, 2.763, 19.922], [-1.593, 2.764, 19.922], [0.001, 0.002, 19.922]]}}], "notes_on_the_results": {"notes": ["in cell 1 the two interfaces together hold much more N than the semiconductor's formula gives, as the search could add and remove atoms; a real contact with less N to draw on could have another barrier", "a negative interface energy may mean that the two crystals gain by reacting, or may come from where a free chemical potential was put in its range. The barrier is that of the arrangements found, and another search could give a different one", "the search could add or remove atoms at the chemical potentials given, as if from a reservoir, and the interface energy includes what that gained; had the two crystals been their only source, with pure elements left over, the same cells would give 1.03 J/m², or less if those elements reacted in turn"]}, "run_times": ["structure search with the learned potential PET-MAD, 2 runs (76 to 179 atoms): 324 to 1,185 s each on 16 vCPUs (AMD EPYC, Intel Xeon).", "r²SCAN relaxation in our DFT code (76 atoms): 139 s on 16 vCPUs (Intel Xeon).", "r²SCAN single point in our DFT code (76 atoms): 226 s on 16 vCPUs (AMD EPYC)."]}